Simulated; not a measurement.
{"formula": "Hf4Ge2CN", "space_group": "P-3m1", "property": "orbital make-up of the electronic states", "method": {"name": "r²SCAN, with Löwdin's projections of the states", "program": "our DFT code", "known_error": "In our tests on 61 crystals, our DFT code and VASP agreed within 0.05 eV on a centre and 1 point on a share nine times in ten, but another choice of orbitals often changes a share by 10 to 60% of itself, and typically moves a centre by 0.1 eV, or by 0.3 for an early metal's d and 0.7 for a metal's p."}, "notes": ["Our DFT code projects the states on free atoms' orbitals, made orthogonal by Löwdin's method, and our own script averages over energy, so counts and shares are approximate.", "A shell's centre is the mean energy of the middle 80% of its filled states, over all its element's atoms, and its marks are the means around their 10% and 90% points. Its count includes its share of the bonds, so a formally empty shell has one too.", "What a shell has below the lowest energy that is counted, as in the 2s bands of N, O and F, is left out, so its count can be short.", "Energies are from the Fermi level, and states are counted down to −12 eV, or −17 for Ge 4s. A shell may have gaps between its marks, so its centre is a mean and needn't be a level. Weight in a distant band can pull a mark far out, and the centre too.", "Densities of states are of both spins, and are converged to about 5%, except beside narrow peaks and in dips. Those at the Fermi level are averaged over about 0.1 eV, so beside a steep edge they take in its tail.", "The rest of the states lies in shells that aren't named, such as most elements' outer s, or in no orbital, as between the atoms. Most metals' empty p shells aren't projected on, so their neighbours' counts and shares take in part of that weight.", "These states are calculated without spin–orbit coupling, which would split Hf 5d."], "values": {"filled_shells": {"Hf 5d": {"electrons_per_atom": 2.9, "centre_eV": -3.37, "lower_mark_eV": -8.0, "upper_mark_eV": -0.6}, "Ge 4s": {"electrons_per_atom": 1.4, "centre_eV": -9.01, "lower_mark_eV": -10.9, "upper_mark_eV": -5.2}, "Ge 4p": {"electrons_per_atom": 2.8, "centre_eV": -3.25, "lower_mark_eV": -6.6, "upper_mark_eV": -1.3}, "C 2p": {"electrons_per_atom": 3.3, "centre_eV": -3.76, "lower_mark_eV": -5.5, "upper_mark_eV": -2.7}, "N 2p": {"electrons_per_atom": 4.0, "centre_eV": -6.01, "lower_mark_eV": -7.1, "upper_mark_eV": -4.6}}, "states_at_the_fermi_level_per_eV_per_atom": 0.35, "mean_states_per_eV_per_atom_in_ranges_from_the_fermi_level": {"−1.5 to 0 eV": 0.29, "−0.3 to 0 eV": 0.36, "0 to 0.3 eV": 0.34, "0 to 1.5 eV": 0.43}, "shares_at_the_fermi_level_percent": {"Hf 5d": 67, "Ge 4p": 21, "N 2p": 3, "C 2p": 2, "Ge 4s": 2, "the rest": 5}, "states_at_the_fermi_level_per_eV_per_atom_of_its_element": {"Hf 5d": 0.48, "Ge 4s": 0.027, "Ge 4p": 0.3, "C 2p": 0.062, "N 2p": 0.073}}, "structure": {"cell": {"a": 3.263, "c": 13.437}, "sites": [["Hf", "2d", "1/3", "2/3", 0.094], ["Hf", "2d", "1/3", "2/3", 0.4079], ["Ge", "2d", "1/3", "2/3", 0.7485], ["C", "1a", 0, 0, 0], ["N", "1b", 0, 0, 0.5]], "relaxed_in": "r²SCAN", "starting_structure": "a calculated one from the Open Quantum Materials Database"}, "ground_state": {"method": "r²SCAN", "program": "our DFT code", "energy_above_hull_meV_per_atom": 94, "magnetic_order": "none"}, "notes_on_the_results": {"notes": ["Within 1.5 eV of the Fermi level the density of states, per eV and atom and averaged over about 0.1 eV, is highest (0.59) at the upper end of that range. Within 1.5 eV of the Fermi level it is lowest (0.21) at −1.15 eV."]}, "run_times": {"this_property": ["Our DFT code, r²SCAN single point with density of states (8 atoms, 507 k-points, 2,645-point k-mesh for the density of states): 17 s on 16 vCPUs (AMD EPYC)."]}}